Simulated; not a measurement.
{"series": "Guests making the same hops into vacancies of amorphous Co₆₉W₁₄P₁₇: hop 1, between sites of Co", "what_changes": "the guest", "about": "These values are gathered from the members' own records, and the series may have further members that aren't given here. A pair of members is compared in the methods that have both. The methods disagree on it if two put it in opposite orders, each by more than any stated margin, and it's otherwise too close to tell if one is within that margin. Signs are counted likewise. A percentage is null where the mean size is within the margin. Agreement between methods doesn't show that they're right.", "quantities": [{"quantity": "the energy of putting the guest on that site, against both elements, in eV", "methods_and_checks": ["Plane-wave PAW DFT, on paths that a learned potential proposed, in cells of 100 to 120 atoms that learned potentials quenched. The other methods are single points on them, and PBEsol's and RPBE's are scaled to their own volumes. This missed its check. In 16 cases in Pd–Cu–Si and Fe–Ni–B glasses, changes between guests in the main method's mean activation over the host's own atom were set against those in measured activation energies of diffusion (as tabulated by Faupel et al., Rev. Mod. Phys., 2003). They were off by a mean of 0.92 eV, or 105% of their measured size, and 20 of the 45 over 0.3 eV had the right sign. No barrier, binding, substitution energy or vacancy's energy was checked by itself. Sites differ, and one guest's barriers in one host scatter by a median 60% of their mean."], "members": [{"member": "Li"}, {"member": "Be"}, {"member": "B"}, {"member": "Na"}, {"member": "Mg"}, {"member": "Al"}, {"member": "Si"}, {"member": "P"}, {"member": "K"}, {"member": "Ti"}, {"member": "Cr"}, {"member": "Mn"}, {"member": "Fe"}, {"member": "Ni"}, {"member": "Cu"}, {"member": "Zn"}, {"member": "Ga"}, {"member": "Ge"}, {"member": "Y"}, {"member": "Zr"}, {"member": "Nb"}, {"member": "Mo"}, {"member": "Ru"}, {"member": "Rh"}, {"member": "Pd"}, {"member": "Ag"}, {"member": "In"}, {"member": "Sn"}, {"member": "Sb"}, {"member": "La"}, {"member": "Hf"}, {"member": "Ta"}, {"member": "W"}, {"member": "Re"}, {"member": "Ir"}, {"member": "Pt"}, {"member": "Au"}, {"member": "Bi"}]}, {"quantity": "the guest's binding to the vacancy, positive where they attract, in eV", "methods_and_checks": ["Plane-wave PAW DFT, on paths that a learned potential proposed, in cells of 100 to 120 atoms that learned potentials quenched. The other methods are single points on them, and PBEsol's and RPBE's are scaled to their own volumes. This missed its check. In 16 cases in Pd–Cu–Si and Fe–Ni–B glasses, changes between guests in the main method's mean activation over the host's own atom were set against those in measured activation energies of diffusion (as tabulated by Faupel et al., Rev. Mod. Phys., 2003). They were off by a mean of 0.92 eV, or 105% of their measured size, and 20 of the 45 over 0.3 eV had the right sign. No barrier, binding, substitution energy or vacancy's energy was checked by itself. Sites differ, and one guest's barriers in one host scatter by a median 60% of their mean."], "members": [{"member": "Li"}, {"member": "Be"}, {"member": "B"}, {"member": "Na"}, {"member": "Mg"}, {"member": "Al"}, {"member": "Si"}, {"member": "P"}, {"member": "K"}, {"member": "Ti"}, {"member": "Cr"}, {"member": "Mn"}, {"member": "Fe"}, {"member": "Ni"}, {"member": "Cu"}, {"member": "Zn"}, {"member": "Ga"}, {"member": "Ge"}, {"member": "Y"}, {"member": "Zr"}, {"member": "Nb"}, {"member": "Mo"}, {"member": "Ru"}, {"member": "Rh"}, {"member": "Pd"}, {"member": "Ag"}, {"member": "In"}, {"member": "Sn"}, {"member": "Sb"}, {"member": "La"}, {"member": "Hf"}, {"member": "Ta"}, {"member": "W"}, {"member": "Re"}, {"member": "Ir"}, {"member": "Pt"}, {"member": "Au"}, {"member": "Bi"}]}, {"quantity": "the hop's barrier, in eV", "methods_and_checks": ["Plane-wave PAW DFT, on paths that a learned potential proposed, in cells of 100 to 120 atoms that learned potentials quenched. The other methods are single points on them, and PBEsol's and RPBE's are scaled to their own volumes. This missed its check. In 16 cases in Pd–Cu–Si and Fe–Ni–B glasses, changes between guests in the main method's mean activation over the host's own atom were set against those in measured activation energies of diffusion (as tabulated by Faupel et al., Rev. Mod. Phys., 2003). They were off by a mean of 0.92 eV, or 105% of their measured size, and 20 of the 45 over 0.3 eV had the right sign. No barrier, binding, substitution energy or vacancy's energy was checked by itself. Sites differ, and one guest's barriers in one host scatter by a median 60% of their mean."], "members": [{"member": "Li"}, {"member": "Be"}, {"member": "B"}, {"member": "Na"}, {"member": "Mg"}, {"member": "Al"}, {"member": "Si"}, {"member": "P"}, {"member": "K"}, {"member": "Ti"}, {"member": "Cr"}, {"member": "Mn"}, {"member": "Fe"}, {"member": "Co"}, {"member": "Ni"}, {"member": "Cu"}, {"member": "Zn"}, {"member": "Ga"}, {"member": "Ge"}, {"member": "Y"}, {"member": "Zr"}, {"member": "Nb"}, {"member": "Mo"}, {"member": "Ru"}, {"member": "Rh"}, {"member": "Pd"}, {"member": "Ag"}, {"member": "In"}, {"member": "Sn"}, {"member": "Sb"}, {"member": "La"}, {"member": "Hf"}, {"member": "Ta"}, {"member": "W"}, {"member": "Re"}, {"member": "Ir"}, {"member": "Pt"}, {"member": "Au"}, {"member": "Bi"}]}, {"quantity": "the energy of forming the vacancy beside the guest and making the hop, over that for the host's own atom, in eV", "methods_and_checks": ["Plane-wave PAW DFT, on paths that a learned potential proposed, in cells of 100 to 120 atoms that learned potentials quenched. The other methods are single points on them, and PBEsol's and RPBE's are scaled to their own volumes. This missed its check. In 16 cases in Pd–Cu–Si and Fe–Ni–B glasses, changes between guests in the main method's mean activation over the host's own atom were set against those in measured activation energies of diffusion (as tabulated by Faupel et al., Rev. Mod. Phys., 2003). They were off by a mean of 0.92 eV, or 105% of their measured size, and 20 of the 45 over 0.3 eV had the right sign. No barrier, binding, substitution energy or vacancy's energy was checked by itself. Sites differ, and one guest's barriers in one host scatter by a median 60% of their mean."], "members": [{"member": "Li"}, {"member": "Be"}, {"member": "B"}, {"member": "Na"}, {"member": "Mg"}, {"member": "Al"}, {"member": "Si"}, {"member": "P"}, {"member": "K"}, {"member": "Ti"}, {"member": "Cr"}, {"member": "Mn"}, {"member": "Fe"}, {"member": "Ni"}, {"member": "Cu"}, {"member": "Zn"}, {"member": "Ga"}, {"member": "Ge"}, {"member": "Y"}, {"member": "Zr"}, {"member": "Nb"}, {"member": "Mo"}, {"member": "Ru"}, {"member": "Rh"}, {"member": "Pd"}, {"member": "Ag"}, {"member": "In"}, {"member": "Sn"}, {"member": "Sb"}, {"member": "La"}, {"member": "Hf"}, {"member": "Ta"}, {"member": "W"}, {"member": "Re"}, {"member": "Ir"}, {"member": "Pt"}, {"member": "Au"}, {"member": "Bi"}]}]}